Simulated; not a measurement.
{"formula": "LiRuF5", "space_group": "C2/c", "property": "orbital make-up of the electronic states", "method": {"name": "r²SCAN, with Löwdin's projections of the states", "program": "our DFT code", "known_error": "In our tests on 61 crystals, our DFT code and VASP agreed within 0.05 eV on a centre and 1 point on a share nine times in ten, but another choice of orbitals often changes a share by 10 to 60% of itself, and typically moves a centre by 0.1 eV, or by 0.3 for an early metal's d and 0.7 for a metal's p."}, "notes": ["Our DFT code projects the states on free atoms' orbitals, made orthogonal by Löwdin's method, and our own script averages over energy, so counts and shares are approximate.", "A shell's centre is the mean energy of the middle 80% of its filled states, over all its element's atoms, and its marks are the means around their 10% and 90% points. Its count includes its share of the bonds, so a formally empty shell has one too.", "What a shell has below the lowest energy that is counted, as in the 2s bands of N, O and F, is left out, so its count can be short.", "Energies are from the valence-band top, and states are counted down to −12 eV. A shell may have gaps between its marks, so its centre is a mean and needn't be a level. Weight in a distant band can pull a mark far out, and the centre too.", "The shares of the highest filled and the lowest empty state are means over any states that are degenerate with them. Those within 0.3 eV can differ, since a flatter band nearby can outweigh that state.", "The rest of the states lies in shells that aren't named, such as most elements' outer s, or in no orbital, as between the atoms. Most metals' empty p shells aren't projected on, so their neighbours' counts and shares take in part of that weight.", "The remaining notes are on the crystal's structure and ground state.", "r²SCAN can choose the wrong magnetic order, or give one to a crystal that really has none."], "caution": "The crystal's structure or ground state is in some doubt; see the notes after the results.", "values": {"filled_shells": {"Ru 4d": {"electrons_per_atom": 5.6, "centre_eV": -3.81, "lower_mark_eV": -7.3, "upper_mark_eV": -0.3}, "F 2p": {"electrons_per_atom": 5.6, "centre_eV": -4.61, "lower_mark_eV": -6.9, "upper_mark_eV": -2.8}}, "shares_within_0.3_eV_of_the_valence_band_top_percent": {"Ru 4d": 72, "F 2p": 26, "the rest": 2}, "shares_within_0.3_eV_of_the_conduction_band_bottom_percent": {"Ru 4d": 74, "F 2p": 24, "the rest": 2}, "shares_of_the_highest_filled_state_percent": {"Ru 4d": 72, "F 2p": 26, "the rest": 2}, "shares_of_the_lowest_empty_state_percent": {"Ru 4d": 75, "F 2p": 23, "the rest": 2}}, "structure": {"cell": {"a": 8.319, "b": 6.483, "c": 7.441, "beta": 116.84}, "sites": [["Li", "4e", 0, 0.4691, 0.25], ["Ru", "4a", 0, 0, 0], ["F", "4e", 0, 0.8958, 0.25], ["F", "8f", 0.0331, 0.288, 0.4593], ["F", "8f", 0.2518, 0.4578, 0.8623]], "relaxed_in": "r²SCAN", "starting_structure": "a calculated one from the Alexandria database"}, "ground_state": {"method": "r²SCAN", "program": "our DFT code", "energy_above_hull_meV_per_atom": 22, "magnetic_order": "antiferromagnetic"}, "notes_on_the_results": {"notes": ["The remaining notes are on the crystal's structure and ground state.", "Without a U, the gap in r²SCAN of a compound with moments on an open d shell can be several times too narrow.", "The ground state leaves out spin–orbit coupling, which is strong on Ru, and can change or remove the moments, and with them the order and any gap."]}, "run_times": {"this_property": ["Our DFT code, r²SCAN single point with density of states (14 atoms, 7×7×7 k-mesh, 12×12×12 k-mesh for the density of states, spin-polarised): 3.3 min on 16 vCPUs (Intel Xeon)."]}}